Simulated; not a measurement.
{"formula": "SrCa2YSe4", "space_group": "P2/m", "property": "relaxed structure and formation energy", "method": {"name": "r²SCAN+rVV10", "program": "dft"}, "notes": ["A learned potential took the relaxation's first steps, and DFT finished it. No distortion of lower symmetry was looked for, except any that an order of spins or orbitals brings, so the crystal may be unstable against one.", "The hull is built from a list of measured and predicted phases of these elements, in the same method. Most of those were relaxed by a learned potential and then loosely by DFT, which in a few left the potential's cell as it was.", "In our tests the cohesive energies of 22 transition metals missed by 0.4 eV per atom on average, and a compound carries its elements' errors in proportion.", "The states at the Fermi level are averaged over about 0.1 eV.", "A label such as Ca1 counts that element's sites, in the structure's order.", "Our list of phases has no other structure of this formula, so none was compared."], "structure": {"cell": {"a": 7.253, "b": 4.176, "c": 7.29, "beta": 109.29}, "sites": [["Sr", "1a", 0, 0, 0], ["Ca", "1e", 0.5, 0.5, 0], ["Ca", "1g", 0.5, 0, 0.5], ["Y", "1f", 0, 0.5, 0.5], ["Se", "2m", 0.2499, 0, 0.7408], ["Se", "2n", 0.2559, 0.5, 0.2629]], "relaxed_in": "r²SCAN+rVV10", "before_relaxation": {"source": "a calculated one from the Alexandria database", "space_group": "P2/m", "cell": {"a": 7.311, "b": 4.216, "c": 7.353, "beta": 109.3}, "sites": [["Sr", "1a", 0, 0, 0], ["Ca", "1e", 0.5, 0.5, 0], ["Ca", "1g", 0.5, 0, 0.5], ["Y", "1f", 0, 0.5, 0.5], ["Se", "2m", 0.2491, 0, 0.7401], ["Se", "2n", 0.2557, 0.5, 0.2629]]}}, "values": {"formation_energy_eV_per_atom": -2.243, "energy_above_hull_meV_per_atom": 34, "cohesive_energy_eV_per_atom": 4.93, "band_gap_eV": 0.0, "states_at_fermi_level_per_eV_per_atom": 0.25, "unenhanced_sommerfeld_coefficient_mJ_per_K2_per_mol_of_atoms": 0.59, "density_g_per_cm3": 4.56, "volume_Å3_per_atom": 26.05, "magnetic_order": "none", "dimensions_of_bonding": 3, "is_polar": false, "nearest_neighbours_Å": {"Ca–Se": 2.91, "Y–Se": 2.92, "Sr–Se": 3.02}, "neighbours": {"Sr": "6 Se at 3.02 Å [SrSe₆ octahedron]", "Ca1": "6 Se (4 at 2.99 and 2 at 3.01 Å) [CaSe₆ octahedron]", "Ca2": "6 Se at 2.91 Å [CaSe₆ octahedron]", "Y": "6 Se (2 at 2.92 and 4 at 2.94 Å) [YSe₆ octahedron]", "Se1": "3 Ca (1 at 2.91 and 2 at 2.99 Å), 2 Y at 2.94 Å and 1 Sr at 3.02 Å", "Se2": "3 Ca (2 at 2.91 and 1 at 3.01 Å), 1 Y at 2.92 Å and 2 Sr at 3.02 Å"}, "lowest_mixture_of_other_formulas": [{"formula": "CaSe", "space_group": "Fm-3m", "share_of_atoms": 0.375, "formation_energy_eV_per_atom": -2.337, "structure_is_from": "the Materials Project"}, {"formula": "CaY2Se3", "space_group": "P-3m1", "share_of_atoms": 0.375, "formation_energy_eV_per_atom": -2.143, "structure_is_from": "OQMD"}, {"formula": "SrSe", "space_group": "Fm-3m", "share_of_atoms": 0.25, "formation_energy_eV_per_atom": -2.388, "structure_is_from": "the Materials Project"}], "energy_above_that_mixture_meV_per_atom": 34}, "notes_on_the_results": {"notes": ["Through its 6 Se, Sr shares edges with 2 Sr, 6 Ca and 4 Y, and corners with 6 Ca. Through its 6 Se, Ca1 shares edges with 4 Sr, 6 Ca and 2 Y, and corners with 6 Y. Through its 6 Se, Ca2 shares edges with 2 Sr, 6 Ca and 4 Y, and corners with 6 Sr. Through its 6 Se, Y shares edges with 4 Sr, 6 Ca and 2 Y, and corners with 6 Ca.", "The formation energy is relative to fcc Sr (ferromagnetic in r²SCAN+rVV10, unlike the real metal; the moments lower that metal by about 8 meV per Sr atom), fcc Ca, hcp Y (ferromagnetic in r²SCAN+rVV10, unlike the real metal; the moments lower that metal by about 40 meV per Y atom) and trigonal Se.", "No lower state came from starting with parallel or opposed spins."], "on_the_method": {"known_error": "On compounds with a large volume per atom in our tests, it missed measured formation enthalpies by 0.06 eV per atom and volumes by 1.7% on average. Its competing phases and elements may have used any of our builds. Put on one zero, their energies agreed within 0.13 meV per atom in nine of ten, but about one magnetic run in fifty ended in another state."}}, "run_times": {"relaxation_and_ground_state": ["The learned potential PET-MAD, first guess at the structure, which DFT may not use (8 atoms): 12 s on 4 vCPUs (AMD EPYC).", "r²SCAN+rVV10 single point, 4 runs (8 atoms): from 13 s (144 k-points, light settings) to 15 s (48 k-points, spin-polarised) on 4 vCPUs (AMD EPYC), summing to 55 s.", "r²SCAN+rVV10 single point, 8 runs: from 7 s (8 atoms, 144 k-points, spin-polarised, light settings) to 13 s (16 atoms, 100 k-points, spin-polarised, light settings) on 16 vCPUs (AMD EPYC), summing to 77 s.", "r²SCAN+rVV10 relaxation (8 atoms, 200 k-points, 5 steps): 14 s on 16 vCPUs (AMD EPYC).", "r²SCAN+rVV10 single point with band energies (8 atoms, 240 k-points, bands at 299 k-points): 12 s on 16 vCPUs (AMD EPYC).", "Together these used 32 vCPU-minutes."]}}